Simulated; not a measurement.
{"formula": "Sc4Bi2O", "space_group": "I4/mmm", "property": "optical response and colour of a metal", "method": {"name": "r²SCAN", "program": "dft", "known_error": "In our tests on 21 metals, its reflectance near 633 nm missed the measured one by 4 percentage points in the median, but by 19 to 28 in copper, TiN and AuAl₂, and in an earlier test by 38 in VN."}, "notes": ["The spectrum is that of independent particles, without local fields or spin–orbit coupling. The free electrons' damping isn't calculated, but taken as 0.1 eV. The transitions between bands are smeared by 0.1 eV, and their lifetimes, which would smooth peaks and dips, are left out.", "A reflectance is a flat surface's at normal incidence, and the colour is that of its mirror reflection in daylight. They and ε are means over polarisations. The film is free-standing and has that mean ε, and the sunlight is AM1.5G. The sphere is far smaller than the wavelength, and a value for a range is a mean over photon energy. The dip is the lowest clear local minimum from 390 to 750 nm, and its place is only rough.", "The lowest plasmon is taken as the first energy at which ε₁ rises through zero with an ε₂ under 2, or under 5 if that zero is sharp. The strongest peak of energy loss can lie far higher. Over 8 eV ε₁ often grazes zero, so the plasmon can be many eV wide, and another zero could have counted. Its energy hasn't been tested against measurement."], "structure": {"cell": {"a": 4.22, "c": 16.584}, "sites": [["Sc", "4c", 0, 0.5, 0], ["Sc", "4e", 0, 0, 0.1813], ["Bi", "4e", 0, 0, 0.3619], ["O", "2a", 0, 0, 0]], "relaxed_in": "r²SCAN", "starting_structure": "a calculated one from the Alexandria database"}, "values": {"unscreened_plasma_energy_of_free_electrons_eV": 2.42, "least_unscreened_plasma_energy_over_polarisations_eV": 1.65, "polarisation_of_plasmon_and_onset": "across c", "lowest_plasmon_eV": 15.35, "interband_onset_eV": null, "reflectance_percent": {"450 nm": 38, "550 nm": 33, "633 nm": 33, "650 nm": 34}, "permittivity_at_633_nm": {"ε1": 4.1, "ε2": 8.2}, "dip_in_reflectance": {"wavelength_nm": 600, "reflectance_percent": 30}, "interband_ε2": {"0.5 eV": 44, "0.75 eV": 39, "1 eV": 19, "1.25 eV": 15, "1.5 eV": 13, "2 eV": 7.8, "3 eV": 11, "5 eV": 9.6}, "colour_CIELAB": {"L*": 64, "a*": -1, "b*": -6, "C*": 6}, "sunlight_absorbed_by_an_opaque_piece_percent": 56, "daylight_through_a_10_nm_film_percent": 44, "width_of_hyperbolic_range_eV": 0.0, "absorption_of_a_small_sphere_in_water_um2_per_um3": {"400 to 700 nm": 13, "700 to 1350 nm": 9.3}, "mean_interband_ε2_from_800_to_2500_nm": 25}, "ground_state": {"method": "r²SCAN", "program": "dft", "energy_above_hull_meV_per_atom": 104, "magnetic_order": "none"}, "notes_on_the_results": {"notes": ["The free electrons' plasma energy is 2.42 eV (2.7 across c and 1.7 along c). The plasmon is given for light polarised across c, where the crystal conducts best. That polarisation's ε₁ first rises through zero at 0.53 eV, but with an ε₂ of 42 that is too damped to count as a plasmon. The lowest zero that is sharp, or has little loss, is the plasmon at 15.35 eV.", "Up to 8 eV, the mean ε₂ of the transitions between bands has local peaks of 43 at 0.5 eV and 14 at 3.7 eV. For light polarised across c, the ε₂ of the transitions between bands is already over 1 at 0.3 eV, the lowest energy that is looked at, so no onset is given. A clear window, in which it stays under 1 just above the plasmon, is looked for only where the plasmon lies under 5 eV.", "Between 0.5 and 5 eV, a small sphere of it in water absorbs with its most prominent peak at 1.73 eV, where its cross-section for each volume is 14 μm² per μm³ and ε is 1.9 + 8.7i for the polarisation that absorbs most. By 5 eV that cross-section has risen further, to 50. The sphere's plasmon needs ε₁ near −3.5 and a small ε₂.", "From 4.77 eV to 5.25 eV, ε₁ is negative for one polarisation and positive for another, and that is the widest of several such stretches. But to count as hyperbolic it has to be larger in size than ε₂ in both, and no such range is 0.05 eV wide. Within that stretch it comes nearest at 5.08 eV, where ε is −1.9 + 9.2i across c and 2.3 + 11i along c."]}, "run_times": {"this_property": ["r²SCAN single point with independent-particle optics (7 atoms, 400 k-points, 63 empty bands): 16 min on 4 vCPUs (AMD EPYC)."]}}